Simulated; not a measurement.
{"compound": "Cr2(C11H19N2)4", "formula": "C44H76Cr2N8", "g_per_mol": 821.1, "ligands_with_charges_guessed_from_their_bond_lengths": {"C11H19N2": "CC(C)(C)c1cc(C(C)(C)C)[n-]n1, bound 2 by 2 N, 2 by 2 N to 2 metal atoms"}, "crystal": "The start is a measured structure (at 100 K, El-Kadri et al., 2006, doi:10.1021/ic060749w; COD 4332723). As it's used here, it's in P2/c and is made of molecules, with 4 C44H76Cr2N8 in a primitive cell.", "method": "Plane-wave PAW DFT in VASP 6.6.1, at 520 eV, without spin–orbit coupling. rev-vdW-DF2 relaxed the crystal, with its cell and in its starting symmetry unless a mode at Γ proved clearly unstable, and the free molecule. r²SCAN-D4, r²SCAN+rVV10 and, in all but the dearest crystals, PBE0-D4 are single points on those structures. The compound is taken to stay this crystal and to evaporate whole: melting, other crystal forms, the loss of a ligand and decomposition weren't calculated, so a value doesn't show that it can be sublimed. Each molecule is in a cube that keeps it over 9 Å from its images, with a dipole correction. The crystal's k-mesh is 2×1×1 for its energies, in a primitive cell of 11.5×19.8×21.9 Å, and repeats over at least 10.5 Å for its relaxation. This crystal has no PBE0-D4, as it would probably have taken over 10 hours on the one machine of 32 CPUs that a run has. No other size of molecule was tried in the vapour. Its vibrations weren't calculated, so it has no vapour pressure, and the crystal's stability is untested.", "known_errors": ["In a check against measurements, rev-vdW-DF2 met our marks for enthalpies and temperatures, but missed our mark for changes between like compounds. They're mostly halides, carbonyls, cyclopentadienyls and β-diketonates, with no amide or alkoxide. Some vibrations, single points and gases' shapes were redone after its first scores.", "On 69 measured crystals the enthalpy's mean error was 13% in rev-vdW-DF2, 13% in r²SCAN-D4, 19% in r²SCAN+rVV10 and 11% in PBE0-D4, with biases of +8%, +3%, +17% and +3%. Part of that is the measurements', as two of one compound differ by 13% on average, in the 39 that have several. In rev-vdW-DF2 the change between 92 like pairs was off by 14 kJ/mol (81% of its mean size), with the right sign in 40 of the 53 changes of 10 kJ/mol or more.", "On 29, the kelvins at which a measured pressure is reached were off by 8%, 12%, 8% and 12%, in that order of methods, and the pressures by a mean 1.0, 1.6, 1.0 and 1.7 powers of ten. For the 16 metal-organics, hypothetical packings included, log10 of the calculated pressure over the measured one averaged +1.2, +1.9, +0.1 and +2.4, and 9 M(acac)3's entropies of sublimation were 12 to 20% too high, which r²SCAN+rVV10's high enthalpies offset.", "Hypothetical packings were off by 24% in 25 enthalpies and 15% in 6 temperatures, in rev-vdW-DF2. The worst temperature, ZrBr4's, was off by -44%.", "A second DFT program, our DFT code, repeated 44 early crystals' static energies on the same structures. It differed by a mean 1.5% in r²SCAN+rVV10, but was always lower in rev-vdW-DF2: by 4 to 7% for compounds with carbon, and by up to 18% for halides.", "In small crystals, 680 eV (six tested) or finer grids (five) moved the static energies by 0.6% at most. Another 3 Å on the least vacuum and the mesh's least repeat (eleven) moved them by up to 0.3%, or 2% in SbI3. A larger cell for the vibrations moved six crystals' entropies by up to 1.6%, and their lowest optical modes by up to 7%, but in 39 whose first cell had forces of over 0.04 eV/Å it moved the entropy by up to 6%, and in 17 of those a low mode by 10 to 58%. ", "For a random 30 early molecules of over 35 atoms, a longer search of the gas's shapes, from another seed, gained at most 0.6 kJ/mol (0.3% of the static energy). "], "spin": {"net_unpaired_electrons": "0 (opposed spins)", "about": "The lowest that was found in r²SCAN, for the molecule in its starting shape. It's held in both phases, with the crystal's molecules parallel. The others may differ in a metal's own spin, and so needn't be a ladder of couplings. The monomer's spin was chosen separately.", "others_in_kJ_per_mol_above_it": {"8": 60, "6": 87, "2 (partly opposed)": 120, "4": 148, "10": 485, "0": 535}}, "sublimation": [{"change": "Cr2(C11H19N2)4, crystal → Cr2(C11H19N2)4, gas", "static_energy_kJ_per_mol": {"rev-vdW-DF2": 189.9, "r²SCAN-D4": 168.6, "r²SCAN+rVV10": 199.0, "range": "30.4 kJ/mol, 16% of their mean size"}, "enthalpy_at_298_K_kJ_per_mol_guessed_as_2RT_less": {"rev-vdW-DF2": 184.9, "r²SCAN-D4": 163.6, "r²SCAN+rVV10": 194.1, "range": "30.5 kJ/mol, 17% of their mean size"}}, {"change": "1/2 Cr2(C11H19N2)4, crystal → CrC22H38N4 (the monomer), gas", "static_energy_kJ_per_mol": {"rev-vdW-DF2": 230.2, "r²SCAN-D4": 208.7, "r²SCAN+rVV10": 228.1, "range": "21.5 kJ/mol, 10% of their mean size"}, "enthalpy_at_298_K_kJ_per_mol_guessed_as_2RT_less": {"rev-vdW-DF2": 225.2, "r²SCAN-D4": 203.7, "r²SCAN+rVV10": 223.1, "range": "21.5 kJ/mol, 10% of their mean size"}}], "parts_of_the_first_static_energy_kJ_per_mol": {"parting_the_rigid_molecules_in_rev-vdW-DF2": 197.3, "their_relaxing_in_the_gas_in_rev-vdW-DF2": -7.5, "the_D4_term_of_r²SCAN-D4": 127.6}, "in_rev-vdW-DF2": {"mean_bonds_Å": {"measured": {"Cr–N": 2.025, "Cr to Cr (bridged, and perhaps no bond)": 2.716}, "relaxed_crystal": {"Cr–N": 2.003, "Cr to Cr (bridged, and perhaps no bond)": 2.433}, "gas": {"Cr–N": 2.003, "Cr to Cr (bridged, and perhaps no bond)": 2.384}}, "crystal": {"density_g_per_cm3": 1.148, "short_contacts_between_molecules_Å": {"H···H": 2.25, "C···H": 2.93, "C···C": 3.59}, "space_group": "P2/c", "hall_symbol": "-P 2yc", "cell_Å_and_degrees": [21.86, 11.489, 19.829, 90.0, 107.444, 90.0], "fractional_sites": "Cr 0.4808 0.3593 0.8001; Cr 0.0194 0.7539 0.8157; N 0.4554 0.5195 0.8211; N 0.5155 0.4905 0.8638; N 0.5501 0.2370 0.8199; N 0.4172 0.2608 0.7277; N 0.0725 0.8873 0.8661; N 0.0083 0.9109 0.8521; N 0.0743 0.6355 0.7848; N 0.9391 0.6579 0.7862; C 0.4972 0.6745 0.8862; C 0.6357 0.1209 0.8445; C 0.4433 0.6309 0.8338; C 0.5418 0.5828 0.9037; C 0.5812 0.1517 0.8638; C 0.3648 0.1918 0.7133; C 0.3944 0.7686 0.7359; C 0.3579 0.7676 0.8449; C 0.3296 0.6015 0.7601; C 0.6509 0.4921 0.9355; C 0.6366 0.6961 0.9747; C 0.5953 0.5264 0.0279; C 0.4986 0.0142 0.8750; C 0.5247 0.1900 0.9542; C 0.6039 0.0272 0.9717; C 0.3418 0.2611 0.8237; C 0.2582 0.2733 0.7053; C 0.2914 0.0790 0.7636; C 0.3816 0.6915 0.7941; C 0.6061 0.5747 0.9597; C 0.5526 0.0966 0.9165; C 0.3149 0.2012 0.7517; C 0.0628 0.0663 0.9049; C 0.1427 0.5330 0.7441; C 0.1065 0.9804 0.8981; C 0.0011 0.0189 0.8747; C 0.1235 0.5586 0.8038; C 0.8980 0.5969 0.8118; C 0.2040 0.9086 0.8709; C 0.2019 0.9225 0.9969; C 0.2048 0.1041 0.9276; C 0.9220 0.1474 0.7931; C 0.9357 0.1530 0.9240; C 0.8841 0.9801 0.8522; C 0.0892 0.4287 0.8847; C 0.1635 0.5974 0.9344; C 0.2031 0.4251 0.8828; C 0.9083 0.4700 0.9153; C 0.9557 0.6701 0.9340; C 0.8362 0.6456 0.8952; C 0.1789 0.9792 0.9230; C 0.9359 0.0742 0.8615; C 0.1450 0.5039 0.8763; C 0.8999 0.5967 0.8886; H 0.5031 0.7616 0.9083; H 0.6711 0.0551 0.8691; H 0.4132 0.7160 0.7000; H 0.3497 0.8116 0.7047; H 0.4299 0.8369 0.7591; H 0.3487 0.7146 0.8873; H 0.3929 0.8356 0.8697; H 0.3127 0.8110 0.8157; H 0.2852 0.6464 0.7304; H 0.3449 0.5439 0.7237; H 0.3187 0.5467 0.8006; H 0.6969 0.4831 0.9777; H 0.6296 0.4049 0.9230; H 0.6609 0.5260 0.8879; H 0.6444 0.7342 0.9269; H 0.6062 0.7561 0.9939; H 0.6833 0.6908 0.0159; H 0.5729 0.4397 0.0188; H 0.6414 0.5189 0.0701; H 0.5636 0.5837 0.0468; H 0.4622 0.0620 0.8336; H 0.4747 0.9734 0.9108; H 0.5181 0.9446 0.8491; H 0.5016 0.1488 0.9905; H 0.4880 0.2433 0.9165; H 0.5623 0.2493 0.9852; H 0.6428 0.0848 0.0021; H 0.6249 0.9586 0.9468; H 0.5828 0.9847 0.0094; H 0.3590 0.3498 0.8185; H 0.3816 0.2104 0.8587; H 0.3041 0.2680 0.8501; H 0.2742 0.3612 0.6958; H 0.2370 0.2312 0.6535; H 0.2204 0.2820 0.7315; H 0.2718 0.0315 0.7135; H 0.3310 0.0269 0.7978; H 0.2534 0.0854 0.7893; H 0.0742 0.1522 0.9283; H 0.1807 0.4742 0.7412; H 0.2569 0.9072 0.8888; H 0.1881 0.9472 0.8176; H 0.1866 0.8182 0.8664; H 0.1822 0.8340 0.9959; H 0.1863 0.9742 0.0356; H 0.2546 0.9165 0.0151; H 0.1897 0.1562 0.9666; H 0.2577 0.1032 0.9442; H 0.1877 0.1483 0.8760; H 0.9581 0.2168 0.7988; H 0.8744 0.1888 0.7813; H 0.9229 0.0925 0.7478; H 0.8882 0.1940 0.9146; H 0.9713 0.2232 0.9310; H 0.9465 0.1030 0.9738; H 0.8837 0.9198 0.8089; H 0.8922 0.9290 0.9012; H 0.8366 0.0213 0.8402; H 0.1031 0.3851 0.9367; H 0.0463 0.4823 0.8800; H 0.0760 0.3611 0.8433; H 0.1781 0.5568 0.9872; H 0.1233 0.6572 0.9316; H 0.2041 0.6499 0.9292; H 0.2439 0.4751 0.8759; H 0.1914 0.3551 0.8430; H 0.2184 0.3842 0.9355; H 0.8673 0.4155 0.8864; H 0.9124 0.4663 0.9720; H 0.9520 0.4315 0.9078; H 0.9569 0.6649 0.9898; H 0.9512 0.7623 0.9183; H 0.0024 0.6374 0.9311; H 0.8371 0.6481 0.9512; H 0.8276 0.7346 0.8738; H 0.7954 0.5907 0.8664"}, "gas": {"Cr2(C11H19N2)4": {"search": "The learned potential OrbMol-v2 relaxed 48 shaken starts, with any groups turned, and no other isomer tried. DFT relaxed the shape that it has in the crystal's start, and the potential's lowest. They ended within 0.3 kJ/mol.", "ligand_atoms_at_bonding_distance": "Cr has 4 N (×2)", "dipole_D_in_r²SCAN": 0.98, "structure_Å": "Cr -1.181 -0.073 -0.341; Cr 1.198 0.057 -0.279; N -1.959 0.247 1.473; N -1.961 -1.091 1.164; N 1.875 -0.169 1.588; N 1.896 1.152 1.212; N -0.545 -1.421 -1.700; N -0.700 1.508 -1.497; N 0.779 -1.582 -1.378; N 0.638 1.333 -1.739; C -2.723 -0.872 3.241; C 2.543 1.041 3.336; C 0.262 -3.095 -2.932; C -0.098 2.940 -3.097; C -2.412 0.404 2.731; C -2.415 -1.790 2.221; C 2.259 -0.260 2.875; C 2.293 1.905 2.254; C -0.875 -2.323 -2.652; C -1.167 2.485 -2.306; C 1.287 -2.599 -2.109; C 1.021 2.185 -2.716; C -1.146 1.899 4.241; C -3.659 1.843 4.348; C -2.507 2.874 2.370; C -1.531 -3.911 1.235; C -2.460 -3.894 3.569; C -4.001 -3.598 1.611; C 0.911 -1.677 4.389; C 3.414 -1.613 4.629; C 2.370 -2.745 2.647; C 1.467 3.971 1.114; C 2.267 4.076 3.493; C 3.912 3.681 1.639; C -2.322 -1.045 -4.198; C -3.348 -2.278 -2.254; C -2.411 -3.555 -4.191; C -3.518 1.984 -1.558; C -2.598 4.316 -1.444; C -3.105 3.264 -3.671; C 3.594 -2.057 -1.260; C 2.666 -4.381 -1.077; C 3.295 -3.444 -3.325; C 2.548 0.831 -4.114; C 3.469 2.164 -2.183; C 2.640 3.338 -4.230; C -2.441 1.751 3.415; C -2.592 -3.291 2.162; C 2.249 -1.570 3.628; C 2.475 3.401 2.128; C -2.234 -2.308 -3.314; C -2.589 2.996 -2.246; C 2.703 -3.104 -1.945; C 2.414 2.138 -3.301; H -3.110 -1.102 4.230; H 2.877 1.321 4.331; H 0.336 -3.909 -3.646; H -0.132 3.716 -3.855; H -0.257 1.807 3.597; H -1.120 2.882 4.741; H -1.083 1.116 5.014; H -4.598 1.719 3.786; H -3.624 1.071 5.132; H -3.680 2.826 4.846; H -2.481 3.857 2.869; H -1.656 2.815 1.674; H -3.435 2.812 1.779; H -1.682 -5.000 1.167; H -1.583 -3.489 0.220; H -0.517 -3.727 1.622; H -1.471 -3.680 4.002; H -3.228 -3.498 4.251; H -2.587 -4.988 3.521; H -4.131 -3.164 0.608; H -4.158 -4.687 1.543; H -4.778 -3.175 2.267; H 0.059 -1.620 3.694; H 0.856 -2.634 4.937; H 0.807 -0.856 5.116; H 4.382 -1.516 4.114; H 3.338 -0.801 5.370; H 3.407 -2.569 5.177; H 2.316 -3.701 3.193; H 1.558 -2.724 1.904; H 3.329 -2.712 2.105; H 1.623 5.056 0.999; H 1.573 3.498 0.127; H 0.433 3.806 1.455; H 2.398 5.165 3.396; H 1.256 3.883 3.882; H 2.997 3.716 4.235; H 4.096 3.197 0.668; H 4.075 4.766 1.525; H 4.652 3.294 2.358; H -2.154 -0.135 -3.602; H -3.313 -0.977 -4.678; H -1.554 -1.072 -4.988; H -4.336 -2.225 -2.740; H -3.254 -1.406 -1.585; H -3.316 -3.183 -1.628; H -2.331 -4.476 -3.593; H -1.654 -3.593 -4.989; H -3.403 -3.540 -4.668; H -3.202 1.782 -0.522; H -3.551 1.031 -2.110; H -4.544 2.384 -1.520; H -2.224 4.153 -0.421; H -1.956 5.070 -1.925; H -3.622 4.720 -1.380; H -2.487 4.014 -4.188; H -3.098 2.342 -4.274; H -4.138 3.647 -3.634; H 3.223 -1.802 -0.255; H 3.659 -1.133 -1.858; H 4.617 -2.453 -1.146; H 2.238 -4.166 -0.086; H 2.051 -5.159 -1.553; H 3.685 -4.780 -0.937; H 2.705 -4.220 -3.835; H 3.322 -2.554 -3.973; H 4.324 -3.822 -3.212; H 2.347 -0.047 -3.481; H 3.564 0.740 -4.534; H 1.825 0.817 -4.945; H 4.482 2.088 -2.610; H 3.337 1.327 -1.476; H 3.404 3.100 -1.606; H 2.530 4.290 -3.686; H 3.657 3.301 -4.652; H 1.928 3.335 -5.069"}, "CrC22H38N4 (the monomer)": {"search": "The learned potential OrbMol-v2 relaxed 48 shaken starts, with its groups turned and its ligands swung about the metal. DFT relaxed the shape that it has in the crystal's start, and the potential's lowest. They ended within 0.3 kJ/mol. A longer search with the potential, from another seed, then proposed a form. DFT relaxed that, which gained under 0.3 kJ/mol, if anything.", "net_unpaired_electrons": 4, "ligand_atoms_at_bonding_distance": "Cr has 4 N", "dipole_D": 0.0, "structure_Å": "Cr 0.000 0.000 0.000; N -0.836 -1.196 -1.344; N 0.533 -1.279 -1.421; N -0.533 1.279 1.421; N 0.836 1.196 1.344; C -0.323 -2.645 -2.954; C 0.323 2.645 2.954; C -1.377 -2.015 -2.264; C 0.868 -2.150 -2.389; C -0.868 2.150 2.389; C 1.377 2.015 2.264; C -3.466 -0.759 -2.770; C -3.485 -2.632 -1.091; C -3.210 -3.137 -3.535; C 3.022 -1.148 -3.131; C 3.004 -3.021 -1.453; C 2.402 -3.473 -3.848; C -3.022 1.148 3.131; C -3.004 3.021 1.453; C -2.402 3.473 3.848; C 3.485 2.632 1.091; C 3.210 3.137 3.535; C 3.466 0.759 2.770; C -2.876 -2.139 -2.419; C 2.315 -2.450 -2.708; C -2.315 2.450 2.708; C 2.876 2.139 2.419; H -0.411 -3.366 -3.760; H 0.411 3.366 3.760; H -3.044 -0.382 -3.714; H -3.244 -0.026 -1.979; H -4.560 -0.829 -2.881; H -4.579 -2.723 -1.183; H -3.263 -1.929 -0.274; H -3.076 -3.617 -0.815; H -2.810 -4.138 -3.310; H -4.302 -3.224 -3.645; H -2.797 -2.808 -4.502; H 2.978 -0.399 -2.326; H 2.547 -0.717 -4.026; H 4.081 -1.347 -3.363; H 2.959 -2.302 -0.621; H 2.514 -3.952 -1.126; H 4.063 -3.241 -1.665; H 1.913 -4.421 -3.574; H 1.926 -3.091 -4.765; H 3.457 -3.690 -4.078; H -2.547 0.717 4.026; H -4.081 1.347 3.363; H -2.978 0.399 2.326; H -2.514 3.952 1.126; H -2.959 2.302 0.621; H -4.063 3.241 1.665; H -3.457 3.690 4.078; H -1.926 3.091 4.765; H -1.913 4.421 3.574; H 4.579 2.723 1.183; H 3.263 1.929 0.274; H 3.076 3.617 0.815; H 4.302 3.224 3.645; H 2.810 4.138 3.310; H 2.797 2.808 4.502; H 3.244 0.026 1.979; H 4.560 0.829 2.881; H 3.044 0.382 3.714"}}}, "doubts": ["Some of these results are doubtful; see the notes after them."], "notes_on_the_results": {"doubts": ["In the relaxed crystal Cr to Cr (bridged, and perhaps no bond) is over 4% from the measured length, so the spin, the functional or the measured structure may be wrong."]}, "run_times": ["r²SCAN single point on a molecule, to choose its spin, in VASP, 7 runs (130 atoms): 401 to 4,341 s each on 32 vCPUs (AMD EPYC, Intel Xeon).", "rev-vdW-DF2 relaxation of a crystal and its cell in VASP, 3 runs (520 atoms): 9,812 to 14,816 s each on 32 vCPUs (AMD EPYC, Intel Xeon).", "single points on a crystal, up to r²SCAN+rVV10, in VASP (520 atoms): 19,344 s on 32 vCPUs (AMD EPYC).", "rev-vdW-DF2 single point on a molecule in its crystal's shape, in VASP, 2 runs (130 atoms): 709 to 847 s each on 32 vCPUs (AMD EPYC, Intel Xeon).", "a search of a molecule's shapes, with the learned potential OrbMol-v2, 3 runs (65 to 130 atoms): 407 to 1,443 s each on 8 vCPUs (AMD EPYC, Intel Xeon).", "rev-vdW-DF2 relaxation of a molecule in VASP, 2 runs (130 atoms): 7,170 to 8,879 s each on 32 vCPUs (AMD EPYC).", "single points on a molecule, up to r²SCAN+rVV10, in VASP (130 atoms): 5,916 s on 32 vCPUs (Intel Xeon).", "single points on a molecule, up to PBE0, in VASP (130 atoms): 4,119 s on 32 vCPUs (AMD EPYC).", "r²SCAN single point on a molecule, to choose its spin, in VASP, 3 runs (65 atoms): 163 to 515 s each on 16 vCPUs (AMD EPYC, Intel Xeon).", "rev-vdW-DF2 relaxation of a molecule in VASP, 3 runs (65 atoms): 1,504 to 24,755 s each on 16 vCPUs (AMD EPYC, Intel Xeon).", "single points on a molecule, up to r²SCAN+rVV10, in VASP (65 atoms): 6,074 s on 16 vCPUs (Intel Xeon).", "single points on a molecule, up to PBE0, in VASP (65 atoms): 6,223 s on 16 vCPUs (AMD EPYC)."]}